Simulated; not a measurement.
{"formula": "Ti2TaPd9", "space_group": "P4/mmm", "property": "plasma frequency and Fermi velocity", "method": {"name": "r²SCAN", "program": "The DFT code and BoltzTraP2 26.3.1", "known_error": "In our tests on 28 metals, its plasma frequencies missed the measured ones by 13% in the median and were mostly too high, most of all in the magnets Fe and FeSn, at 1.7 and 2.6 times the measured."}, "notes": ["The sums over the Fermi surface are at 300 K, without spin–orbit coupling. The plasma frequency is Drude's, unscreened. All electrons are taken to have one mean free path λ, which isn't calculated. Correlations that make electrons heavier are left out.", "These are the figures of the magnetic order that is given, and can change much with that order.", "The remaining notes are on the crystal's structure and ground state.", "r²SCAN can give a metal moments that are too large, or that the real one lacks, and can choose the wrong order."], "caution": "Some of these results are doubtful; see the notes after them.", "structure": {"cell": {"a": 3.915, "c": 11.722}, "sites": [["Ti", "2g", 0, 0, 0.339], ["Ta", "1a", 0, 0, 0], ["Pd", "1c", 0.5, 0.5, 0], ["Pd", "2e", 0, 0.5, 0.5], ["Pd", "2h", 0.5, 0.5, 0.3321], ["Pd", "4i", 0, 0.5, 0.1655]], "relaxed_in": "r²SCAN", "starting_structure": "a calculated one from the Alexandria database"}, "values": {"plasma_frequency_eV": 2.62, "rms_fermi_velocity_1e5_m_per_s": 2.43, "resistivity_times_mean_free_path_1e-16_ohm_m2": 21.7, "lowest_plasma_frequency_eV": 2.41, "highest_plasma_frequency_eV": 2.72, "resistivity_times_mean_free_path_along_best_axis_1e-16_ohm_m2": 19.2, "resistivity_times_mean_free_path_along_worst_axis_1e-16_ohm_m2": 29.3}, "ground_state": {"method": "r²SCAN", "program": "dft", "energy_above_hull_meV_per_atom": 51, "magnetic_order": "antiferromagnetic"}, "notes_on_the_results": {"notes": ["The plasma frequency is 2.72 eV in the ab plane and 2.41 along c, with a root mean square of 2.62. On their own k-mesh, these sums have 0.67 states per eV and atom at the Fermi level.", "The resistivity times λ is 19.2 × 10⁻¹⁶ Ω m² in the ab plane and 29.3 along c, with a harmonic mean of 21.7.", "A check of the slopes at some points suggests that the interpolation makes the plasma frequency about 3% too low."]}, "run_times": {"this_property": ["r²SCAN single point with band energies, 68 runs (24 atoms, 243 k-points, spin-polarised): from 32 s (bands at 30 k-points) to 3.9 min (bands at 223 k-points) on 16 vCPUs, summing to 2.1 h.", "BoltzTraP2, band interpolation and Boltzmann transport, 6 runs (24 atoms): from 7 s (28 bands, 65 irreducible k-points) to 67 s (28 bands, 2,669 irreducible k-points) on 4 vCPUs (AMD EPYC), summing to 2.0 min.", "BoltzTraP2, band interpolation and Boltzmann transport (24 atoms, 28 bands, 7,560 irreducible k-points): 6.0 min on 32 vCPUs (AMD EPYC).", "Together these used 36 vCPU-hours."]}}